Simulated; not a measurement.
{"step": "Rh(EtCp)(cod)* → Rh(EtCp)* + cod*", "covered_by": "H*, 20 in the cell, or 11.2 a nm²", "abbreviations": {"EtCp": "ethylcyclopentadienyl, C7H9", "cod": "1,5-cyclooctadiene, C8H12"}, "face": "Rh(211)", "about": "Part of a network of reactions for the thermal atomic layer deposition of Rh on itself. The slab was cut from the crystal at rev-vdW-DF2's lattice (a = 3.811 Å), and is 8.4 Å thick, with its lowest 50% of atoms held. It has (111) terraces three atoms wide, between (100) steps. In rev-vdW-DF2's tests of this slab with Cl, CO and an adatom, a finer k-mesh than the energies' moved an energy of adsorption by up to 0.02 eV (1.3%), a wider cell (where the site was the same) by 0.006 eV (0.4%), and more held layers by 0.03 eV (1.7%), where the percentages are of those energies' mean size. The clean slab has no moment in rev-vdW-DF2, but r²SCAN+rVV10 has a magnetic state that is 2 meV an atom lower, which isn't used.", "method": "Plane-wave PAW DFT in our DFT code. rev-vdW-DF2 made the structures and vibrations, from starts that learned potentials proposed, and r²SCAN+rVV10, optB88-vdW and RPBE are single points on those structures. optB88-vdW is close kin to rev-vdW-DF2, so their agreement shows little. RPBE has no dispersion, so it binds large fragments too weakly, to the slab and to each other. A star marks what is adsorbed. Energies are electronic, with no zero-point energy unless they say so. PET-MAD ran with D3 dispersion. The slab is Rh120, with its lowest 60 atoms held, in a cell of 1.78 nm² by 27.5 Å, with a dipole correction. Its k-mesh is 2×2 shifted for structures and 2×2 shifted for energies, which are extrapolated from a Gaussian smearing of 0.2 eV. Each energy had a search for lower electronic states. rev-vdW-DF2's also tested for a magnet, and the other methods have spin only where it found one. In a bond or a structure the slab's atoms are marked (s) and the layer's (l), and z is from the slab's highest atom under the layer alone. Atoms count as bonded within 1.22 times the sum of their covalent radii plus 0.1 Å, and hollows of different stacking aren't told apart. Wavenumbers are with the slab held still, so by the reduced mass the stretch of a bond to one of its atoms is too low, by up to about half where that atom is much the lighter. The layer is held still too, so the stretch of a heavy atom's bond to one of its light atoms can be several times too low. The layer's copies are spectators, and whatever the equation names is added to them. Every structure has that same count, which stay whole on the slab but are arranged anew, and its energy is taken against the layer alone, as its own search arranged it, which needn't be the lowest way. What is added can squeeze the spectators into the rest of a small cell, which can cost more than on a wide face at this coverage. Only a metal atom that is added, bare or in a complex, may bond to spectators, and not if one of its ligands is their like. Any other bond to one counts as another species, and so as another step. Whether such a layer would form, or last at a process's temperature, isn't tested here. Each reactant and product is at its lowest found, in a cell of its own with the whole layer. But Rh(EtCp)(cod)* was sought by landing the free molecule, so a lower form may lie behind a barrier. A path may pass through such a form, and the values still count from the given one.", "the_layer_alone_in_rev-vdW-DF2": {"copies_by_their_bonds": {"H to 2 Rh": 10, "H to 3 Rh": 10}}, "search": "The learned potential PET-MAD began 64 scans, tried tops in 224 further arrangements of the spectators, and refined the lowest. A further search put DFT's top on the clean face among the spectators. DFT tried only the lowest few paths, and a lower one may exist. Moves between sites, of the spectators too, are taken to be faster than the step.", "known_errors": ["Against 15 barriers of small molecules on Ru, Rh, Ir and NiAl, derived from measurements (three are those of functionals that match molecular beams, one of them RPBE), the mean absolute error was 0.41 eV (46% of the mean size) in rev-vdW-DF2, 0.50 (55%) in r²SCAN+rVV10, 0.35 (39%) in optB88-vdW and 0.16 (18%) in RPBE. On average rev-vdW-DF2 put the 7 from the gas 0.56 eV (77%) too low, the 5 splittings on the surface 0.29 eV (31%) too low and the 3 recombinations 0.28 eV (22%) too high. In rev-vdW-DF2, 29 differences between them of over 0.2 eV (0.87 on average) were 58% off, and 86% had the right sign. So rev-vdW-DF2 missed our pass mark (0.2 eV and 25%, with differences under 50% off and 85% right in sign). RPBE met it. Trends between faces are barely tested. No measured case had a halogen, a precursor or a large ligand, or was on Mo or a silicide.", "In all 26 whole reactions that were checked against tabulated enthalpies (of metal halides, carbonyls and RuO₄), all four methods put the way from the gaseous precursor to the film too far uphill, by a mean 1.6 to 1.9 eV a molecule (47% to 57% of the mean size). Their spread doesn't show this error, and how it's shared among the steps is unknown.", "That check is of clean faces. Among spectators only two values were checked, water's binding among O on Ru and CO's barrier to burning among O on Rh (with 0.44 of a layer, against the measured 0.5), and the mean absolute error was 0.18 eV (20% of the mean size) in rev-vdW-DF2, 0.33 (37%) in r²SCAN+rVV10, 0.18 (21%) in optB88-vdW and 0.27 (30%) in RPBE. These are too few for a pass.", "A lower arrangement may exist. A fragment that is no step's reactant has seldom had such a start.", "Of 161 random states and tops on covered faces, a search twice as long from another seed found one lower by over 0.1 eV for 29 (18%), by 1.12 eV at most, and only a higher one for 25. It found one for 1 of the 2 that had none.", "In 14 random cases with no spin in the narrower cells, VASP's r²SCAN+rVV10 gave the saddles' heights over their two ends within 0.008 eV of this program's on average (1.0% of their mean size), and 0.04 eV at worst."], "outcome": "The top is a saddle that was converged on DFT's forces, with a negative curvature along its mode. DFT relaxations from its two sides gave the structures before and after it. Those could stop at 0.05 eV/Å, so either may be a shelf and no true minimum. It's the highest point of a path of several stages, not all of which DFT followed. The reactants are still whole on both sides of this saddle, so it only changes how they're bound. A further search went on from there towards the products, and its top lies 0.59 eV lower in rev-vdW-DF2, though that is no converged saddle.", "top_above_the_reactants_eV": {"covered": {"r²SCAN+rVV10": 1.52, "optB88-vdW": 1.62, "RPBE": 1.92}, "clean": {"rev-vdW-DF2": 0.43, "r²SCAN+rVV10": 0.47, "optB88-vdW": 0.45, "RPBE": 0.39}}, "top_above_the_free_molecule_eV": {"covered": {"r²SCAN+rVV10": -1.49, "optB88-vdW": -0.65, "RPBE": 3.0, "signs": "differ, but only by RPBE's"}, "clean": {"rev-vdW-DF2": -2.82, "r²SCAN+rVV10": -3.42, "optB88-vdW": -2.72, "RPBE": 0.7}}, "rise_of_the_top_from_the_clean_face_eV": {"r²SCAN+rVV10": 1.93, "optB88-vdW": 2.07, "RPBE": 2.3, "signs": "agree"}, "entrance": "PET-MAD pressed the molecule through the layer onto the slab and lifted it off in several ways, and DFT relaxed only the highest point of the lowest one or two, with the height of its centre held and springs that keep its bonds from stretching far, which can raise it. A point whose layer then moved by over 0.8 Å is passed over, so the easiest way in may be lower. It lay 3.1 Å from the slab, and at -0.50 eV against the free molecule in rev-vdW-DF2. So no clear barrier over the gas was seen, but the potential may hide one further in.", "rates": {"about": "By transition-state theory, at kT/h over the highest in free energy of the top and the two sides, with no tunnelling, diffusion or count of equivalent paths. Where two fragments meet, a constant is per site, and is to be multiplied by both coverages. The adsorbate's atoms vibrate harmonically on a rigid slab, with imaginary modes and those under 50 cm⁻¹ raised to that, which understates the entropy of what is loosely bound. They leave out the layer's own vibrations and the entropy of its arrangements. The products apart have no energy here, so no rise to them is counted.", "°C": [200, 300, 400], "forward": {"rev-vdW-DF2_zero_point_change_to_the_top_eV": -0.1, "rev-vdW-DF2_prefactor_over_the_top_at_300_°C_per_s": "6.3e+12", "log10_rate_constant_per_s": {"rev-vdW-DF2": [-2.3, 0.4, 2.3], "r²SCAN+rVV10": [-2.4, 0.3, 2.2], "optB88-vdW": [-3.5, -0.6, 1.4], "RPBE": [-6.6, -3.2, -0.8], "range": [4.3, 3.6, 3.1], "range_without_RPBE": [1.2, 1.0, 0.9]}}, "from_the_gas": {"about": "Of an ideal gas that is trapped at every collision, and then either leaves or takes this step, on 15 sites a nm². It assumes a free way to where the path begins, which may be a ready hole in the layer, so the real chance may be orders of magnitude lower.", "collisions_per_site_and_s_at_10_Pa": [4600.0, 4200.0, 3900.0], "log10_chance_per_collision_if_the_way_in_is_free": {"rev-vdW-DF2": [0.0, 0.0, -0.1], "r²SCAN+rVV10": [0.0, 0.0, 0.0], "optB88-vdW": [0.0, -0.3, -0.9], "RPBE": [-37.4, -31.9, -28.1], "range": [37.4, 31.9, 28.1], "range_without_RPBE": [0.0, 0.3, 0.9]}}}, "in_rev-vdW-DF2": {"apart": {"Rh(EtCp)(cod)*": "Rh to 2 Rh; C to 1 Rh (×4); Rh to a spectator's H"}, "along_the_path": {"before": {"eV_against_the_top_on_the_structures_mesh": -0.2, "parting_Rh1–C18_Å": 2.23, "bonded": "Rh to 5 Rh; C to 1 Rh (×5); C to 2 Rh; H to 1 Rh"}, "top": {"eV_against_the_top_on_the_structures_mesh": 0.0, "parting_Rh1–C18_Å": 2.23, "bonded": "Rh to 5 Rh; C to 1 Rh (×4); C to 2 Rh"}, "after": {"eV_against_the_top_on_the_structures_mesh": -0.52, "parting_Rh1–C18_Å": 2.13, "bonded": "Rh to 5 Rh; C to 1 Rh (×6); C to 2 Rh"}}, "at_the_top": {"bonds_to_the_slab_Å": {"Rh1–Rh(s)": [2.58, 2.62, 2.66, 2.67, 2.7], "C9–Rh(s)": [2.22], "C10–Rh(s)": [2.24, 2.44], "C12–Rh(s)": [2.08], "C14–Rh(s)": [2.3], "C28–Rh(s)": [2.12]}, "own_bonds_Å": {"C2–C6": 1.53, "C6–C9": 1.5, "C9–C10": 1.45, "C10–C12": 1.47, "C12–C14": 1.48, "Rh1–C16": 2.15, "C9–C16": 1.49, "C14–C16": 1.48, "Rh1–C18": 2.23, "C18–C20": 1.41, "C22–C25": 1.55, "Rh1–C30": 2.31, "C28–C30": 1.48, "C30–C32": 1.53, "C32–C35": 1.55}, "bader_charge_e": -0.03, "bader_charges_e": {"Rh1": 0.24, "C2": 0.03, "C6": 0.05, "C9": -0.05, "C10": -0.14, "C12": -0.08, "C14": -0.07, "C16": -0.08, "C18": -0.09, "C20": -0.09, "C22": 0.03, "C25": 0.04, "C28": -0.09, "C30": -0.12, "C32": 0.04, "C35": 0.05}, "work_function_eV": {"the_layer_alone": 5.7, "with_it": 4.3}, "wavenumbers_cm-1": "57i 47 63 82 98 106 111 128 133 142 157 172 201 205 216 226 238 281 289 311 326 348 353 379 449 466 501 542 565 584 605 607 676 709 738 745 748 782 786 801 802 807 820 854 861 878 884 917 935 943 947 948 957 964 996 1011 1024 1027 1035 1078 1126 1143 1156 1167 1171 1177 1198 1203 1221 1230 1238 1250 1254 1267 1287 1296 1308 1310 1329 1333 1344 1353 1363 1409 1412 1427 1436 1440 1442 1457 2655 2834 2873 2904 2908 2911 2923 2925 2929 2935 2950 2960 2964 2969 2989 2997 3001 3009 3010 3021 3088", "to_the_nearest_spectators_Å": ["H23–H(l) 2.14", "H29–H(l) 2.25", "H8–H(l) 2.31"]}}, "notes": ["On the clean face, the reactants are still whole on both sides of the saddle, so it only changes how they're bound.", "The two faces' tops are bound in unlike ways, so their difference includes a change of path.", "In RPBE the reactant lies above the free molecule at this structure, so barriers and rates from that state mean little there."], "doubts": ["Some of these results are doubtful; see the notes after them."], "notes_on_the_results": {"doubts": ["Rh(EtCp)(cod)* has a ring that lies on the surface, and holds its Rh by only one carbon, so it's well on the way to splitting.", "Rh(EtCp)(cod)* on the clean face has a ring that lies on the slab, and holds its Rh by only one carbon, so it's well on the way to splitting.", "In rev-vdW-DF2 1 of 5 starts of Rh(EtCp)(cod)* on the clean face didn't stay as they were. The lowest of those became Rh(cod)* + (EtCp)*, 1.08 eV below the given state, which may be short-lived."]}, "run_times": ["a search for a fragment's layers with the learned potential PET-MAD (162 atoms): 3,652 s on 16 vCPUs (AMD EPYC).", "anneals by molecular dynamics, and relaxations with a learned potential, and not DFT (140 atoms): 106 s on one shared H100.", "relaxations with a learned potential, and not DFT (140 atoms): 1 s on one shared H100.", "rev-vdW-DF2 relaxation of a slab in our DFT code, 4 runs (140 atoms): 114 to 231 s each on 16 vCPUs (AMD EPYC).", "rev-vdW-DF2 single point on a slab in our DFT code, with a search for lower electronic states, 4 runs (140 to 177 atoms): 77 to 1,601 s each on 16 vCPUs (AMD EPYC, Intel Xeon).", "a search for a fragment's poses with the learned potential PET-MAD (157 atoms): 3,440 s on 16 vCPUs (AMD EPYC).", "a search for a step's saddles with the learned potential PET-MAD, 4 runs (157 to 177 atoms): 2,979 to 9,431 s each on 16 vCPUs (AMD EPYC, Intel Xeon).", "a search for a fragment's poses among spectators with the learned potential PET-MAD (177 atoms): 1,913 s on 16 vCPUs (Intel Xeon).", "rev-vdW-DF2 search for a saddle and its ends in our DFT code, with the learned potential PET-MAD choosing the steps, 2 runs (177 atoms): 7,720 to 8,073 s each on 16 vCPUs (AMD EPYC, Intel Xeon).", "r²SCAN+rVV10 single point on a slab in our DFT code, with a search for lower electronic states, 2 runs (140 to 177 atoms): 224 to 591 s each on 16 vCPUs (AMD EPYC, Intel Xeon).", "optB88-vdW single point on a slab in our DFT code, with a search for lower electronic states, 2 runs (140 to 177 atoms): 86 to 131 s each on 16 vCPUs (AMD EPYC, Intel Xeon).", "RPBE single point on a slab in our DFT code, with a search for lower electronic states, 2 runs (140 to 177 atoms): 63 to 136 s each on 16 vCPUs (AMD EPYC, Intel Xeon).", "rev-vdW-DF2 force constants of an adsorbate by finite differences in our DFT code, 7 runs (177 atoms): 2,227 to 5,622 s each on 16 vCPUs (Intel Xeon)."]}